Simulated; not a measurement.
{"formula": "Ba5Nb2O10", "space_group": "Cmc2_1", "property": "surface energy and band edges", "of": {"face": "(1 1 0)", "termination": "half a plane of Ba4O2, with O at 0.25 Å beneath it as cut"}, "method": {"name": "r²SCAN on a slab, with HSE06 for the band edges that are marked so", "program": "dft", "known_error": "In our tests on ten faces, ionisation energies were on average 0.4 eV off in HSE06 and 0.8 in r²SCAN, and up to 1.1 and 1.7 too low (MgO), and seven faces' affinities 0.3 and 0.4 eV off on average, and up to 0.9 and 1.2; the surface energy is untested."}, "notes": ["The band edges are the crystal's own, and leave out the face's states in the gap.", "The cut leaves half of one plane on each side, and a face that ends in a whole plane can have very different values.", "The cut breaks 23.4 Ba–O (2.64 to 3.24 Å) and 1.8 Nb–O (1.92 Å) bonds per nm², for the two new faces together.", "The slab is bare and stoichiometric. A learned potential (PET-OMat) chose its cut and starting positions, from which r²SCAN relaxed it, with its middle held. A reconstruction may have been missed.", "The remaining notes are on the crystal's structure and ground state.", "In a wide-gap oxide of Ti, V, Nb, Ta, Mo or W, the gap in r²SCAN is typically 0 to 15% below the measured edge of absorption, by our tests."], "structure": {"cell": {"a": 6.045, "b": 10.603, "c": 18.197}, "sites": [["Ba", "4a", 0, 0.0038, 0], ["Ba", "4a", 0, 0.0047, 0.2302], ["Ba", "4a", 0, 0.3111, 0.3874], ["Ba", "4a", 0, 0.3245, 0.6139], ["Ba", "4a", 0, 0.3477, 0.8425], ["Nb", "4a", 0, 0.3356, 0.0355], ["Nb", "4a", 0, 0.3407, 0.1967], ["O", "4a", 0, 0.071, 0.366], ["O", "4a", 0, 0.193, 0.1272], ["O", "4a", 0, 0.4769, 0.9734], ["O", "4a", 0, 0.4874, 0.7332], ["O", "8b", 0.2218, 0.407, 0.1109], ["O", "8b", 0.2289, 0.2373, 0.9904], ["O", "8b", 0.2398, 0.2847, 0.2549]], "relaxed_in": "r²SCAN", "starting_structure": "a calculated one from the Alexandria database", "slab": {"atoms": 102, "thickness_A": 15.8, "surface_cell": {"a": 6.1, "b": 18.2, "gamma": 90.0}}}, "values": {"surface_energy_J_per_m2": 0.74, "ionisation_energy_eV": 4.14, "electron_affinity_eV": 0.94, "ionisation_energy_hse06_eV": 4.83, "electron_affinity_hse06_eV": 0.67, "gap_at_face_eV": 2.89, "filled_surface_states_above_valence_top_eV": 0.31, "tensile_surface_stress_averaged_over_directions_N_per_m": 0.6, "outer_atoms_move_out_from_slab_middle_A": {"Ba": {"least": -0.17, "greatest": -0.07}, "O": -0.11}}, "ground_state": {"method": "r²SCAN", "program": "dft", "energy_above_hull_meV_per_atom": 17, "magnetic_order": "none"}, "notes_on_the_results": {"notes": ["Another cut of this face gives 0.7 J/m²."]}, "run_times": {"this_property": ["The learned potential PET-OMat, first guess at the structure, which DFT may not use (34 atoms): 10 s on 4 vCPUs (Intel Xeon).", "The learned potential PET-OMat, screening and relaxations of candidate slabs, 4 runs: from 3.4 min (at most 128 atoms, 1 face) to 15 min (at most 128 atoms, 9 faces) on 16 vCPUs (AMD EPYC), summing to 27 min.", "r²SCAN single point, 16 runs: from 13 s (68 atoms, 4 k-points, cell with vacuum) to 4.8 min (68 atoms, 216 k-points) on 16 vCPUs, summing to 22 min.", "r²SCAN single point (136 atoms, 54 k-points, cell with vacuum): 4.9 min on 32 vCPUs (AMD EPYC).", "r²SCAN single point, 4 runs: from 62 s (68 atoms, 2 k-points, cell with vacuum) to 81 s (34 atoms, 40 k-points) on 4 vCPUs (Intel Xeon), summing to 4.8 min.", "r²SCAN relaxation in a fixed cell, 10 runs (cell with vacuum): from 27 s (68 atoms, 3 k-points, 8 steps) to 2.6 min (136 atoms, 6 k-points, 9 steps) on 16 vCPUs, summing to 12 min.", "r²SCAN single point with band energies, 5 runs (8 k-points, cell with vacuum): from 1.8 min (102 atoms, bands at 10 k-points) to 6.8 min (136 atoms, bands at 17 k-points) on 16 vCPUs, summing to 20 min.", "r²SCAN single point with band energies, 2 runs (34 atoms, bands at 1 k-point): 22 s (9 k-points) and 26 s (12 k-points) on 4 vCPUs (Intel Xeon).", "HSE06 single point with band energies (34 atoms, 9 k-points, bands at 4 k-points): 57 s on 16 vCPUs (Intel Xeon).", "HSE06 single point, 5 runs (68 atoms, cell with vacuum): from 88 s to 2.1 min (both of those: 2 k-points) on 16 vCPUs (Intel Xeon), summing to 9.0 min.", "Together these used 27 vCPU-hours.", "These runs were for 5 cuts of its faces together."]}}